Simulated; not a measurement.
{"formula": "YAu3Al3", "space_group": "P2_1/m", "property": "optical response and colour of a metal", "method": {"name": "r²SCAN", "program": "dft", "known_error": "In our tests on 21 metals, its reflectance near 633 nm missed the measured one by 4 percentage points in the median, but by 19 to 28 in copper, TiN and AuAl₂, and in an earlier test by 38 in VN."}, "notes": ["The spectrum is that of independent particles, without local fields or spin–orbit coupling. The free electrons' damping isn't calculated, but taken as 0.1 eV. The transitions between bands are smeared by 0.1 eV, and their lifetimes, which would smooth peaks and dips, are left out.", "A reflectance is a flat surface's at normal incidence, and the colour is that of its mirror reflection in daylight. They and ε are means over polarisations. The film is free-standing and has that mean ε, and the sunlight is AM1.5G. The sphere is far smaller than the wavelength, and a value for a range is a mean over photon energy. The dip is the lowest clear local minimum from 390 to 750 nm, and its place is only rough.", "r²SCAN puts the filled d bands of Au too high, so any transitions from them begin too low, in a true metal by some tenths of an eV.", "The lowest plasmon is taken as the first energy at which ε₁ rises through zero with an ε₂ under 2, or under 5 if that zero is sharp. The strongest peak of energy loss can lie far higher. Over 8 eV ε₁ often grazes zero, so the plasmon can be many eV wide, and another zero could have counted. Its energy hasn't been tested against measurement."], "values": {"unscreened_plasma_energy_of_free_electrons_eV": 4.34, "least_unscreened_plasma_energy_over_polarisations_eV": 3.05, "polarisation_of_plasmon_and_onset": "in the direction in which the crystal conducts best", "lowest_plasmon_eV": 13.65, "interband_onset_eV": null, "reflectance_percent": {"450 nm": 52, "550 nm": 51, "633 nm": 50, "650 nm": 51}, "permittivity_at_633_nm": {"ε1": 0.39, "ε2": 16}, "dip_in_reflectance": {"wavelength_nm": 600, "reflectance_percent": 50}, "interband_ε2": {"0.5 eV": 71, "0.75 eV": 49, "1 eV": 44, "1.25 eV": 28, "1.5 eV": 20, "2 eV": 16, "3 eV": 17, "5 eV": 6.6}, "colour_CIELAB": {"L*": 77, "a*": 0, "b*": -2, "C*": 2}, "sunlight_absorbed_by_an_opaque_piece_percent": 39, "daylight_through_a_10_nm_film_percent": 26, "width_of_hyperbolic_range_eV": 0.0, "absorption_of_a_small_sphere_in_water_um2_per_um3": {"400 to 700 nm": 15, "700 to 1350 nm": 5.5}, "mean_interband_ε2_from_800_to_2500_nm": 40}, "structure": {"cell": {"a": 7.007, "b": 4.402, "c": 8.881, "beta": 107.03}, "sites": [["Y", "2e", 0.1547, 0.25, 0.299], ["Au", "2e", 0.0933, 0.25, 0.6362], ["Au", "2e", 0.6743, 0.25, 0.437], ["Au", "2e", 0.7305, 0.25, 0.9423], ["Al", "2e", 0.1003, 0.25, 0.9255], ["Al", "2e", 0.4893, 0.25, 0.6589], ["Al", "2e", 0.5051, 0.25, 0.1241]], "relaxed_in": "r²SCAN", "starting_structure": "a calculated one from the Alexandria database"}, "ground_state": {"method": "r²SCAN", "program": "dft", "energy_above_hull_meV_per_atom": 45, "magnetic_order": "none"}, "notes_on_the_results": {"notes": ["The free electrons' plasma energy is 4.34 eV (5.9 along b, 3.5 at 31° from a and 3.1 at 14° from c). The plasmon is given for light polarised in the direction in which the crystal conducts best. With the transitions between bands, the lowest plasmon lies at 13.65 eV, where that polarisation's ε₁ rises through zero and ε₂, with the free electrons' part, is 1.2.", "For light polarised in the direction in which the crystal conducts best, the ε₂ of the transitions between bands is already over 1 at 0.3 eV, the lowest energy that is looked at, so no onset is given. A clear window, in which it stays under 1 just above the plasmon, is looked for only where the plasmon lies under 5 eV.", "At 633 nm, by axis, ε is −3.5 + 14i along b, 0.46 + 19i at 4° from a and 4.2 + 15i nearly perpendicular to the ab plane. Depending on the polarisation, the reflectance runs from 45 to 53%, a contrast of 8 points.", "The absorption of a small sphere of it in water has no strong, clear peak between 0.5 and 5 eV, but rises to 80 μm² per μm³ by 5 eV. The sphere's plasmon needs ε₁ near −3.5 and a small ε₂.", "From 1.71 eV to 2.91 eV, ε₁ is negative for one polarisation and positive for another, and that is the widest of several such stretches. But to count as hyperbolic it has to be larger in size than ε₂ in both, and no such range is 0.05 eV wide. Within that stretch it comes nearest at 1.95 eV, where ε is −3.7 + 14i along b and 4.0 + 15i nearly perpendicular to the ab plane."]}, "run_times": {"this_property": ["r²SCAN single point with independent-particle optics (14 atoms, 240 k-points, 120-point k-mesh for the optics, 167 bands, k·p interpolation between the k-points): 63 s on 16 vCPUs (AMD EPYC)."]}}